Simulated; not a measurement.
{"formula": "Zr6Co2Ag", "space_group": "Immm", "property": "electric field gradients and quadrupole couplings", "method": {"name": "r²SCAN", "program": "dft", "known_error": "In our tests on 74 crystals, 83 quadrupole couplings of various elements lay typically 10% from the measured ones, and within 25% four times in five, though small ones can be far off."}, "notes": ["The gradients are for atoms at rest. Vzz is the tensor's principal value of largest size. A coupling is the size of eQVzz/h, for the isotope's tabulated quadrupole moment Q (Stone, IAEA, INDC(NDS)-0833, 2021). A site's number counts its element's sites in the structure's order.", "The remaining notes are on the crystal's structure and ground state.", "r²SCAN puts the magnetic metals Cr, Fe and Co too low in energy beside many of their compounds, so one that has been made can seem unstable, most of all where that element is among its competing phases."], "values": {"sites": {"Zr1": {"Vzz_1e21_V_per_m2": 7.55, "asymmetry": 0.56, "isotope": "91Zr", "quadrupole_coupling_size_MHz": 32.1, "highest_NQR_line_MHz": 9.15}, "Zr2": {"Vzz_1e21_V_per_m2": -2.91, "asymmetry": 0.37, "isotope": "91Zr", "quadrupole_coupling_size_MHz": 12.4, "highest_NQR_line_MHz": 3.63}, "Zr3": {"Vzz_1e21_V_per_m2": -10.7, "asymmetry": 0.27, "isotope": "91Zr", "quadrupole_coupling_size_MHz": 45.4, "highest_NQR_line_MHz": 13.4}, "Co1": {"Vzz_1e21_V_per_m2": -3.41, "asymmetry": 0.34, "Vzz_axis": "along a", "isotope": "59Co", "quadrupole_coupling_size_MHz": 34.6, "highest_NQR_line_MHz": 7.33}, "Co2": {"Vzz_1e21_V_per_m2": 8.44, "asymmetry": 0.37, "Vzz_axis": "along a", "isotope": "59Co", "quadrupole_coupling_size_MHz": 85.7, "highest_NQR_line_MHz": 18.1}, "Ag1": {"Vzz_1e21_V_per_m2": -3.56, "asymmetry": 0.02}, "Ag2": {"Vzz_1e21_V_per_m2": -5.69, "asymmetry": 0.67}}}, "structure": {"cell": {"a": 8.288, "b": 8.714, "c": 9.835}, "sites": [["Zr", "8l", 0, 0.2982, 0.2284], ["Zr", "8m", 0.1932, 0, 0.1736], ["Zr", "8n", 0.3026, 0.3128, 0], ["Co", "4g", 0, 0.1567, 0], ["Co", "4i", 0, 0, 0.3725], ["Ag", "2b", 0, 0.5, 0.5], ["Ag", "2d", 0.5, 0, 0.5]], "relaxed_in": "r²SCAN", "starting_structure": "a calculated one from the Alexandria database"}, "ground_state": {"method": "r²SCAN", "program": "dft", "energy_above_hull_meV_per_atom": 80, "magnetic_order": "none"}, "notes_on_the_results": {"notes": ["By Löwdin's projections, Co1's d orbitals hold 7.91 electrons, and dxy + dx²−y² − (dxz + dyz)/2 − dz² is −0.05, with z along the axis of Vzz; Co2's d orbitals hold 7.89 electrons, and dxy + dx²−y² − (dxz + dyz)/2 − dz² is −0.01, with z along the axis of Vzz. These counts move charge from anions to cations, so they compare only between sites with like neighbours, and to about 0.03 electron. A positive imbalance makes Vzz more positive, but uneven p orbitals, which aren't counted, often outweigh it.", "At Zr1, Zr2, Zr3, Ag1 and Ag2, a coarser mesh of k-points may change the gradient by up to a quarter, or by 0.04 × 10²¹ V/m² where it is small."]}, "run_times": {"this_property": ["r²SCAN single point with electric field gradients, 2 runs (18 atoms): 28 s (256 k-points) and 69 s (8×8×8 k-mesh) on 16 vCPUs (Intel Xeon).", "r²SCAN single point (18 atoms, 256 k-points): 33 s on 16 vCPUs (Intel Xeon).", "Together these used 35 vCPU-minutes."]}}